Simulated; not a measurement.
{"formula": "TbMnSi", "space_group": "P4/nmm", "property": "electric field gradients and quadrupole couplings", "method": {"name": "r²SCAN", "program": "our DFT code", "known_error": "In our tests on 74 crystals, none a known magnet or with a U, 83 quadrupole couplings lay typically 10% from the measured ones, but small ones can be far off, and in four salts with nearly degenerate d orbitals Fe's Mössbauer splittings were mostly 1.6 to 3 times too large."}, "notes": ["The gradients are for atoms at rest. Vzz is the tensor's principal value of largest size. A coupling is the size of eQVzz/h, for the isotope's tabulated quadrupole moment Q (Stone, IAEA, INDC(NDS)-0833, 2021).", "The gradients are those of the magnetic state, whose order, uneven filling of the orbitals or slight distortion can give a site a gradient or an asymmetry that the structure's symmetry forbids. Where it makes a site's atoms differ, the largest is given. An NQR line leaves out the hyperfine field of that order, which would split it.", "In our tests on five metals of lanthanides with 4f in the core, each relaxed in both codes, our DFT code's and VASP's gradients at atoms other than the lanthanide and Pt differed by up to a quarter, and small ones and their asymmetries by more.", "Any hyperfine field from the 4f moments of Tb is left out.", "The remaining notes are on the crystal's structure and ground state.", "Tb is calculated as trivalent, with its 4f electrons held in the core, so their moment and levels are left out. Its PAW file is pslibrary's, regenerated with an added f projector that was set by agreement with VASP.", "r²SCAN can give a metal moments that are too large, or that the real one lacks, and can choose the wrong order.", "r²SCAN's large moments on Mn made several metals' volumes over 5% too large in our tests."], "caution": "Some of these results are doubtful; see the notes after them.", "values": {"sites": {"Tb": {"Vzz_1e21_V_per_m2": null}, "Mn": {"Vzz_1e21_V_per_m2": 0.13, "asymmetry": 0.0, "Vzz_axis": "along c", "isotope": "55Mn", "quadrupole_coupling_size_MHz": 1.04, "highest_NQR_line_MHz": 0.311}, "Si": {"Vzz_1e21_V_per_m2": 0.56, "asymmetry": 0.0}}}, "structure": {"origin_choice": 2, "cell": {"a": 4.027, "c": 7.17}, "sites": [["Tb", "2c", 0.25, 0.25, 0.3464], ["Mn", "2a", 0.75, 0.25, 0], ["Si", "2c", 0.25, 0.25, 0.7804]], "relaxed_in": "r²SCAN", "starting_structure": "a measured one from the Crystallography Open Database"}, "ground_state": {"method": "r²SCAN", "program": "our DFT code", "energy_above_hull_meV_per_atom": 0, "magnetic_order_without_4f_moments": "antiferromagnetic"}, "notes_on_the_results": {"notes": ["In 10²¹ V/m², Vzz comes out as +1.65 (asymmetry 0.00) at Tb. That isn't given as a value, since the 4f electrons are frozen as a round shell, which leaves out their own gradient.", "By Löwdin's projections, Mn's d orbitals hold 5.58 electrons, and dxy + dx²−y² − (dxz + dyz)/2 − dz² is −0.02, with z along the axis of Vzz. These counts move charge from anions to cations, so they compare only between sites with like neighbours, and to about 0.03 electron. A positive imbalance makes Vzz more positive, but uneven p orbitals, which aren't counted, often outweigh it.", "At Si, a coarser mesh of k-points may change the gradient by up to a quarter, or by 0.04 × 10²¹ V/m² where it is small."]}, "run_times": {"this_property": ["Our DFT code, r²SCAN single point with electric field gradients, 2 runs (6 atoms, spin-polarised): 22 s (1,536 k-points) and 33 s (3,200 k-points) on 16 vCPUs (AMD EPYC).", "Our DFT code, r²SCAN single point (6 atoms, 784 k-points, spin-polarised): 31 s on 4 vCPUs (AMD EPYC).", "Together these used 17 vCPU-minutes."]}}